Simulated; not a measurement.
{"formula": "BaY6Si3B6O24F2", "space_group": "P3m1", "property": "second-order optical susceptibility", "method": {"name": "r²SCAN perturbation theory to third order, for the electrons at low frequency with the ions held", "program": "The DFT code, with our own scripts for the figures over directions", "known_error": "In our tests on 17 crystals with gaps over 1.5 eV in r²SCAN, a main entry was typically 15% from the one measured with infrared light and at worst 3 times it, in NaNO₂, and small entries were far rougher."}, "notes": ["The response has local fields but no excitons, and keeps r²SCAN's own gap, which is about 5.9 eV on its k-mesh, though a mesh can miss the band edges.", "d is half of χ⁽²⁾, in Voigt's notation with x along a and z along c. Symmetry, and Kleinman's at low frequency, gives the entries that aren't listed, and all change sign in the inverted crystal.", "A powder's d is Kurtz and Perry's root mean square over orientations, which ignores phase matching. The largest d is a size, without its sign.", "Miller's ratio is the powder's d over the cube of the mean linear susceptibility.", "The remaining notes are on the crystal's structure and ground state.", "The gap in r²SCAN is typically 20 to 30% too narrow, by our tests."], "structure": {"cell": {"a": 10.644, "c": 4.687}, "sites": [["Ba", "1a", 0, 0, -0.0074], ["Y", "3d", 0.2151, 0.7849, 0.0511], ["Y", "3d", 0.7842, 0.2158, 0.0038], ["Si", "3d", 0.4927, 0.5073, 0.6022], ["B", "6e", 0.2505, 0.0002, 0.5223], ["O", "3d", 0.1105, 0.8895, 0.4007], ["O", "3d", 0.4262, 0.5738, 0.8221], ["O", "3d", 0.5694, 0.4306, 0.7713], ["O", "3d", 0.856, 0.144, 0.4076], ["O", "6e", 0.002, 0.263, 0.8243], ["O", "6e", 0.0261, 0.3922, 0.3806], ["F", "1b", "1/3", "2/3", 0.2585], ["F", "1c", "2/3", "1/3", 0.2064]], "relaxed_in": "r²SCAN", "starting_structure": "a calculated one from the Materials Project"}, "values": {"powder_d_pm_per_V": 2.02, "largest_d_with_pump_and_harmonic_polarised_alike_pm_per_V": 3.58, "light_polarised_for_that_d": "along c", "d_pm_per_V": {"d33": 3.58, "d31": -1.87, "d22": 0.38}, "refractive_indices_for_light_polarised": {"across c": 1.799, "along c": 1.762}, "miller_ratio_pm_per_V": 0.192}, "ground_state": {"method": "r²SCAN", "program": "dft", "energy_above_hull_meV_per_atom": 0, "magnetic_order": "none"}, "run_times": {"this_property": ["r²SCAN DFPT Raman tensors and χ⁽²⁾ with their ground state (42 atoms, 16 k-points, further k-points of its own for the field's response): 1.8 min on 16 vCPUs (AMD EPYC)."]}}